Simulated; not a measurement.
{"formula": "MnFePd4", "space_group": "Cmmm", "property": "electric field gradients and quadrupole couplings", "method": {"name": "r²SCAN", "program": "our DFT code", "known_error": "In our tests on 74 crystals, none a known magnet or with a U, 83 quadrupole couplings lay typically 10% from the measured ones, but small ones can be far off, and in four salts with nearly degenerate d orbitals Fe's Mössbauer splittings were mostly 1.6 to 3 times too large."}, "notes": ["The gradients are for atoms at rest. Vzz is the tensor's principal value of largest size. A coupling is the size of eQVzz/h, for the isotope's tabulated quadrupole moment Q (Stone, IAEA, INDC(NDS)-0833, 2021). A site's number counts its element's sites in the structure's order.", "The gradients are those of the magnetic state, whose order, uneven filling of the orbitals or slight distortion can give a site a gradient or an asymmetry that the structure's symmetry forbids. Where it makes a site's atoms differ, the largest is given. An NQR line leaves out the hyperfine field of that order, which would split it.", "The remaining notes are on the crystal's structure and ground state.", "r²SCAN puts the magnetic metals Cr, Fe and Co too low in energy beside many of their compounds, so one that has been made can seem unstable, most of all where that element is among its competing phases.", "r²SCAN can give a metal moments that are too large, or that the real one lacks, and can choose the wrong order."], "caution": "Some of these results are doubtful; see the notes after them.", "structure": {"cell": {"a": 4.01, "b": 10.857, "c": 3.998}, "sites": [["Mn", "2a", 0, 0, 0], ["Fe", "2c", 0.5, 0, 0.5], ["Pd", "4i", 0, 0.343, 0], ["Pd", "4j", 0, 0.1575, 0.5]], "relaxed_in": "r²SCAN", "starting_structure": "a calculated one from the Alexandria database"}, "values": {"sites": {"Mn": {"Vzz_1e21_V_per_m2": -1.39, "asymmetry": 0.13, "Vzz_axis": "along b", "isotope": "55Mn", "quadrupole_coupling_size_MHz": 11.1, "highest_NQR_line_MHz": 3.32}, "Fe": {"Vzz_1e21_V_per_m2": -1.89, "asymmetry": 0.38}, "Pd1": {"Vzz_1e21_V_per_m2": 2.34, "asymmetry": 0.13, "isotope": "105Pd", "quadrupole_coupling_size_MHz": 37.3, "highest_NQR_line_MHz": 11.1}, "Pd2": {"Vzz_1e21_V_per_m2": 2.75, "asymmetry": 0.33, "isotope": "105Pd", "quadrupole_coupling_size_MHz": 43.9, "highest_NQR_line_MHz": 12.9}}}, "ground_state": {"method": "r²SCAN", "program": "our DFT code", "energy_above_hull_meV_per_atom": 39, "magnetic_order": "antiferromagnetic", "kind_of_order_is_decided_in_this_method": false}, "notes_on_the_results": {"notes": ["By Löwdin's projections, Mn's d orbitals hold 5.44 electrons, and dxy + dx²−y² − (dxz + dyz)/2 − dz² is −0.03, with z along the axis of Vzz. These counts move charge from anions to cations, so they compare only between sites with like neighbours, and to about 0.03 electron. A positive imbalance makes Vzz more positive, but uneven p orbitals, which aren't counted, often outweigh it.", "The gradient at Pd1 and Pd2 is what is left of large parts that cancel. In our repeats of gradients over 0.3 × 10²¹ V/m² that passed our other checks, our DFT code's and VASP's sizes differed by over a quarter at 3 of 36 sites of Pd and 12 of 55 of Pt.", "At Fe, Pd1 and Pd2, a coarser mesh of k-points may change the gradient by up to a quarter, or by 0.04 × 10²¹ V/m² where it is small.", "The remaining notes are on the crystal's structure and ground state.", "The crystal's relaxation moved far from the starting structure.", "The magnetic order is undecided, since the lowest states are too close to rank with confidence."]}, "run_times": {"this_property": ["Our DFT code, r²SCAN single point with electric field gradients, 2 runs (12 atoms, spin-polarised): 24 s (486 k-points) and 42 s (1,024 k-points) on 16 vCPUs (AMD EPYC).", "Our DFT code, r²SCAN single point (12 atoms, 486 k-points, spin-polarised): 33 s on 16 vCPUs (AMD EPYC).", "Together these used 26 vCPU-minutes."]}}